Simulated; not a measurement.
{"formula": "Ti3InN", "space_group": "Pm-3m", "property": "surface energy and work function", "of": {"face": "(1 1 0)", "terminations": ["TiInN, with 2 Ti at 1.50 Å beneath it as cut", "2 Ti, with TiInN at 1.50 Å beneath it as cut"]}, "method": {"name": "r²SCAN on a slab", "program": "dft", "known_error": "In our r²SCAN tests on four faces of Fe and Ni, work functions were 0.25 to 1.0 eV too low, and Fe's mean surface energy matched measurement; other magnets' are untested."}, "notes": ["The slab was started in the crystal's magnetic order, and no other was tried at the face.", "The surface stress is rough: in our test on one face of a metal, it went from 0.8 to 1.9 N/m with the mesh and the thickness.", "The moments are sizes, for each element's outermost atoms, however deep those lie. Each is within a sphere whose radius is about 0.4 of its atom's shortest bond, so a change in that bond at the face changes the value by that alone.", "The cut breaks 24.5 Ti–In (2.94 to 3.01 Å), 24.5 Ti–Ti (2.92 to 3.01 Å) and 8.2 Ti–N (2.13 Å) bonds per nm², for the two new faces together.", "The slab's two sides differ, so its energy and stress are their means, and any pair of numbers is in the order of the terminations.", "The slab is bare and stoichiometric. A learned potential (PET-OMat) chose its cut and starting positions, from which r²SCAN relaxed it, with its middle held. A reconstruction may have been missed, and no other thickness was tried.", "The remaining notes are on the crystal's structure and ground state.", "A real form can lie above another if it is made at high pressure or temperature. DFT can also misrank two forms, as r²SCAN puts rutile above anatase, and hcp Co above bcc."], "caution": "Some of these results are doubtful; see the notes after them.", "structure": {"cell": {"a": 4.194}, "sites": [["Ti", "3c", 0, 0.5, 0.5], ["In", "1a", 0, 0, 0], ["N", "1b", 0.5, 0.5, 0.5]], "relaxed_in": "r²SCAN", "starting_structure": "a calculated one from the Materials Project", "slab": {"atoms": 40, "thickness_A": 12.0, "surface_cell": {"a": 6.01, "b": 8.16, "gamma": 90.0}}}, "values": {"mean_surface_energy_J_per_m2": 2.04, "work_function_eV": [3.63, 3.39], "mean_tensile_surface_stress_averaged_over_directions_N_per_m": 1.2, "outer_atoms_move_out_from_slab_middle_A": [{"In": 0.04, "Ti": 0.12, "N": -0.2}, {"Ti": -0.12}], "moment_within_spheres_of_topmost_atoms_μB": [{"Ti": 0.59}, {"Ti": 0.84}], "their_moment_within_spheres_in_the_crystal_μB": [{"Ti": 0.38}, {"Ti": 0.33}]}, "ground_state": {"method": "r²SCAN", "program": "dft", "energy_above_hull_meV_per_atom": 28, "magnetic_order": "antiferromagnetic"}, "notes_on_the_results": {"notes": ["Another cut of this face, which the learned potential puts about as low or lower, wasn't calculated to the end or failed a check.", "The remaining notes are on the crystal's structure and ground state.", "The crystal lies 28 meV per atom above another structure of this formula, one from OQMD in space group Cmcm.", "DFT often gives a metal weak moments that the real one lacks, so this one's may not be real.", "In its magnetic order, a distortion strains the crystal by up to 2.8% and shifts atoms by up to 0.02 Å, which is averaged out in the structure that is given."]}, "run_times": {"this_property": ["The learned potential PET-OMat, first guess at the structure, which DFT may not use (10 atoms): 11 s on 4 vCPUs (Intel Xeon).", "The learned potential PET-OMat, screening and relaxations of candidate slabs, 3 runs (at most 96 atoms): from 30 s (1 face) to 1.8 min (7 faces) on 16 vCPUs, summing to 3.1 min.", "r²SCAN relaxation in a fixed cell, 3 runs (spin-polarised, cell with vacuum): from 89 s (20 atoms, 81 k-points, 5 steps) to 23 min (40 atoms, 30 k-points, 7 steps) on 16 vCPUs (AMD EPYC), summing to 29 min.", "r²SCAN relaxation in a fixed cell, 3 runs (spin-polarised, cell with vacuum): from 39 min (40 atoms, 30 k-points, 8 steps) to 71 min (50 atoms, 24 k-points, 7 steps) on 32 vCPUs (AMD EPYC), summing to 2.9 h.", "r²SCAN single point, 8 runs (spin-polarised): from 46 s (10 atoms, 1,352 k-points) to 18 min (50 atoms, 54 k-points, cell with vacuum) on 16 vCPUs (AMD EPYC), summing to 50 min.", "r²SCAN single point (50 atoms, 54 k-points, spin-polarised, cell with vacuum): 2.1 h on 32 vCPUs (Intel Xeon).", "r²SCAN relaxation in a fixed cell, with its SCF unconverged, 3 runs (spin-polarised, cell with vacuum): from 19 min (50 atoms, 24 k-points) to 38 min (40 atoms, 30 k-points, 3 steps) on 16 vCPUs (AMD EPYC), summing to 79 min.", "Together these used 202 vCPU-hours.", "These runs were for 6 cuts of its faces together."]}}